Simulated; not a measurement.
{"formula": "FeCoNi2", "space_group": "I4/mmm", "property": "optical response and colour of a metal", "method": {"name": "r²SCAN", "program": "dft", "known_error": "In our tests on 21 metals, its reflectance near 633 nm missed the measured one by 4 percentage points in the median, but by 19 to 28 in copper, TiN and AuAl₂, and in an earlier test by 38 in VN."}, "notes": ["The spectrum is that of independent particles, without local fields or spin–orbit coupling. The free electrons' damping isn't calculated, but taken as 0.1 eV. The transitions between bands are smeared by 0.1 eV, and their lifetimes, which would smooth peaks and dips, are left out.", "A reflectance is a flat surface's at normal incidence, and the colour is that of its mirror reflection in daylight. They and ε are means over polarisations. The film is free-standing and has that mean ε, and the sunlight is AM1.5G. The sphere is far smaller than the wavelength, and a value for a range is a mean over photon energy. The dip is the lowest clear local minimum from 390 to 750 nm, and its place is only rough.", "These are the figures of the magnetic order that is given, and can change much with that order. The plasma energy and colour can be far off if the moments are false.", "The lowest plasmon is taken as the first energy at which ε₁ rises through zero with an ε₂ under 2, or under 5 if that zero is sharp. The strongest peak of energy loss can lie far higher. Over 8 eV ε₁ often grazes zero, so the plasmon can be many eV wide, and another zero could have counted. Its energy hasn't been tested against measurement.", "The remaining notes are on the crystal's structure and ground state.", "r²SCAN puts the magnetic metals Cr, Fe and Co too low in energy beside many of their compounds, so one that has been made can seem unstable, most of all where that element is among its competing phases.", "r²SCAN can give a metal moments that are too large, or that the real one lacks, and can choose the wrong order."], "structure": {"cell": {"a": 3.484, "c": 7.164}, "sites": [["Fe", "2a", 0, 0, 0], ["Co", "2b", 0, 0, 0.5], ["Ni", "4d", 0, 0.5, 0.25]], "relaxed_in": "r²SCAN", "starting_structure": "a calculated one from the Alexandria database"}, "values": {"unscreened_plasma_energy_of_free_electrons_eV": 6.62, "least_unscreened_plasma_energy_over_polarisations_eV": 6.49, "polarisation_of_plasmon_and_onset": "none, as they are those of the mean ε", "lowest_plasmon_eV": 11.71, "interband_onset_eV": null, "reflectance_percent": {"450 nm": 61, "550 nm": 65, "633 nm": 63, "650 nm": 63}, "permittivity_at_633_nm": {"ε1": -4.2, "ε2": 31}, "dip_in_reflectance": {"wavelength_nm": 440, "reflectance_percent": 61}, "interband_ε2": {"0.5 eV": 12, "0.75 eV": 12, "1 eV": 24, "1.25 eV": 32, "1.5 eV": 34, "2 eV": 30, "3 eV": 19, "5 eV": 4.8}, "plasmonic_quality_−ε1/ε2_at_633_nm": 0.14, "colour_CIELAB": {"L*": 84, "a*": -1, "b*": 3, "C*": 3}, "sunlight_absorbed_by_an_opaque_piece_percent": 34, "daylight_through_a_10_nm_film_percent": 15, "width_of_hyperbolic_range_eV": 0.0, "absorption_of_a_small_sphere_in_water_um2_per_um3": {"400 to 700 nm": 11, "700 to 1350 nm": 4.4}, "mean_interband_ε2_from_800_to_2500_nm": 23}, "ground_state": {"method": "r²SCAN", "program": "dft", "energy_above_hull_meV_per_atom": 27, "magnetic_order": "ferromagnetic"}, "notes_on_the_results": {"notes": ["The free electrons' plasma energy is 6.62 eV (6.5 across c and 6.9 along c). The mean ε₁ first rises through zero at 6.66 eV, but with an ε₂ of 3.9 that is too damped to count as a plasmon. With such a loss a zero counts only if its width is under a fifth of its energy, and this one's width is 2.88 eV. The lowest zero that is sharp, or has little loss, is the plasmon at 11.71 eV.", "Up to 8 eV, the mean ε₂ of the transitions between bands has local peaks of 34 at 1.4 eV and 5.2 at 7.1 eV. It is already over 1 at 0.3 eV, the lowest energy that is looked at, so no onset is given. A clear window, in which it stays under 1 just above the plasmon, is looked for only where the plasmon lies under 5 eV.", "At 633 nm, by axis, ε is −6.8 + 31i across c and 1.0 + 30i along c. Depending on the polarisation, it reflects 64% across c and 60% along c, a contrast of 5 points by the unrounded values.", "The absorption of a small sphere of it in water has no strong, clear peak between 0.5 and 5 eV, but rises to 110 μm² per μm³ by 5 eV. The sphere's plasmon needs ε₁ near −3.5 and a small ε₂.", "From 6.65 eV to 7.05 eV, ε₁ is negative for one polarisation and positive for another, and that is the widest of several such stretches. But to count as hyperbolic it has to be larger in size than ε₂ in both, and no such range is 0.05 eV wide. Within that stretch it comes nearest at 6.82 eV, where ε is −0.62 + 5.0i across c and 0.49 + 4.3i along c."]}, "run_times": {"this_property": ["r²SCAN single point with independent-particle optics (4 atoms, 4,800 k-points, 75 bands, k·p interpolation between the k-points, spin-polarised): 4.4 min on 4 vCPUs (AMD EPYC)."]}}